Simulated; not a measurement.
{"formula": "AgGa0.1Al0.9O2", "space_group": "R-3m", "property": "random alloy", "of": {"alloy": "AgGa1-xAlxO2", "x": 0.9}, "method": {"name": "r²SCAN on a special quasirandom cell of 120 atoms, at 0 K and without the entropy of mixing; the gap is HSE06's without spin–orbit coupling, self-consistent on one k-point, plus what a dense mesh adds in the end members, and with degenerate band edges averaged", "program": "The DFT code, and icet 4.0 for the arrangement", "known_error": "In our tests on 80 compounds of Cu or Ag, HSE06 missed the measured gap by 0.35 eV on average, and was usually too narrow."}, "notes": ["In our tests two codes' mixing energies differed by up to 1.3 meV per atom, which here would be 0.06 eV in the interaction parameter.", "The cell holds only 3 Ga atoms, so it is a rough stand-in for a random alloy, above all for the bowing.", "The distances are means over each shared site's 6 nearest atoms.", "The formation energy is relative to fcc Ag, fcc Al, α-Ga and O₂ molecules.", "Coordinates of k are in the reciprocal axes of the conventional cell."], "values": {"band_gap_eV": 2.73, "band_gap_with_spin_orbit_eV": 2.72, "gap_type": "indirect", "valence_top_at": "near k = (0.09, 0.45, 1)", "conduction_bottom_at": "Γ", "least_direct_gap_at_the_points_calculated_eV": 4.16, "bowing_at_this_x_eV": -0.09, "end_members_gaps_in_this_structure_eV": {"AgGaO2": 2.02, "AgAlO2": 2.8}, "mixing_energy_meV_per_atom": 1.8, "interaction_parameter_eV_per_shared_site": 0.081, "formation_energy_eV_per_atom": -2.104, "density_g_per_cm3": 6.4, "volume_Å3_per_atom": 11.1, "volume_above_vegards_law_percent": 0.0, "mean_nearest_neighbour_distances_Å": {"Ga–O": 1.98, "Al–O": 1.92}}, "structure": {"cell": {"a": 2.89, "c": 18.413}, "sites": [["Ag", "3a", 0, 0, 0], [{"Ga": 0.1, "Al": 0.9}, "3b", 0, 0, 0.5], ["O", "6c", 0, 0, 0.1146]], "relaxed_in": "r²SCAN", "starting_structure": "one between the relaxed AgGaO2 and AgAlO2, both begun in the structure of AgGaO2, which is a calculated one from the Open Quantum Materials Database"}, "ground_state": {"method": "r²SCAN", "program": "dft", "energy_above_hull_meV_per_atom": 2}, "notes_on_the_results": {"notes": ["The structure is the supercell's average, in AgGaO2's symmetry, and the atoms lie up to 0.08 Å from its sites. A learned potential took the relaxation's first steps, and DFT finished it."]}, "run_times": {"this_property": ["r²SCAN single point, 6 runs: from 3 s (4 atoms, 200 k-points, light settings) to 6 s (4 atoms, 240 k-points) on 4 vCPUs, summing to 28 s.", "r²SCAN relaxation (4 atoms, 256 k-points, 6 steps): 5 s on 4 vCPUs (Intel Xeon 6975P-C).", "r²SCAN single point with band energies, 2 runs (4 atoms, 256 k-points): 6 s (bands at 150 k-points) and 6 s (bands at 21 k-points) on 4 vCPUs (AMD EPYC).", "The learned potential PET-MAD, first guess at the structure, which DFT may not use (4 atoms): 13 s on 4 vCPUs (AMD EPYC).", "r²SCAN single point, 3 runs (4 atoms): from 5 s (256 k-points, spin-polarised) to 6 s (240 k-points) on 4 vCPUs (AMD EPYC), summing to 17 s.", "r²SCAN relaxation (4 atoms, 256 k-points, 5 steps): 6 s on 4 vCPUs (AMD EPYC).", "r²SCAN relaxation (120 atoms, 2×2×2 k-mesh, 4 steps): 58 s on 16 vCPUs (AMD EPYC).", "r²SCAN single point with band energies, 4 runs (4 atoms): from 4 s (256 k-points, bands at 28 k-points) to 5 s (256 k-points, bands at 155 k-points) on 4 vCPUs (AMD EPYC), summing to 17 s.", "r²SCAN single point with band energies (120 atoms, 1 k-point, bands at 13 k-points): 64 s on 16 vCPUs (AMD EPYC).", "The learned potential PET-MAD, relaxations of the shaken end members, with the choice of their supercell (120 atoms): 63 s on 4 vCPUs (AMD EPYC).", "HSE06 single point with band energies, 4 runs (4 atoms, bands at 4 k-points): from 8 s (30 k-points) to 16 s (432 k-points) on 16 vCPUs (AMD EPYC), summing to 43 s.", "icet and the learned potential PET-MAD, search for a special quasirandom structure, and its relaxation to start DFT from (120 atoms): 26 s on 4 vCPUs (Intel Xeon).", "r²SCAN+SOC single point with band energies, 2 runs (4 atoms, 30 k-points, bands at 4 k-points): 6 s each on 4 vCPUs (AMD EPYC).", "HSE06 single point with unfolded bands (120 atoms, 1 k-point, bands at 4 k-points): 34 min on 16 vCPUs (AMD EPYC).", "Together these used 10 vCPU-hours.", "Its runs, timed or not, include those on its pure end members."]}}